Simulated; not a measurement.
{"formula": "Cs2MnTe2", "space_group": "Ibam", "property": "lattice thermal conductivity", "of": {"temperature_K": 300}, "method": {"name": "the phonons' Boltzmann equation with three-phonon, four-phonon and isotope scattering but none by spins, and wave-like tunnelling between branches, on forces from r²SCAN+rVV10", "program": "The DFT code, phono3py 4.13 and FourPhonon 1.3, with our own scripts for the force constants", "known_error": "In our test of r²SCAN near 300 K on 44 crystals that are bonded in three dimensions, it lay typically 13% above single crystals' measured values and 50% above polycrystals', and one in ten was off by a factor of 2. None of those was a metal or a magnet, or held hydrogen."}, "notes": ["The conductivity is a mean over directions, for the perfect lattice as it is at 0 K, whether or not that survives to this temperature.", "The force constants were fitted to the forces in 128 randomly displaced supercells, with Born charges found by perturbation theory with PBEsol+U, on the crystal as relaxed in that, with a U of 3.9 eV on Mn.", "The forces are those of the antiferromagnetic state that was calculated, at 0 K. Heat that the spins carry is left out, and so is their scattering of phonons. That scattering would lower the lattice's part, above all where the spins are disordered. In our test at 300 K, MnF₂, MnO and MnTe, and NiO and Fe₂O₃ with a U, came out at 0.7 to 1.4 times their measured conductivities, but Cr₂O₃ at 3.4 times.", "The strongest bonds set the cubic forces' share, which says little of a loosely held atom.", "The carriers' medians are weighted by the heat that each mode carries, and that of the free path needn't be the product of the other two. These medians follow whichever modes still carry the heat, so more scattering can raise them.", "The carriers' speed along a direction is only its part that way, and the figures that name no direction are of the mean.", "Branches are counted from the lowest at each wavevector.", "The phonons' mesh has 990 wavevectors, and a listed mode's share of the heat is that of all its equivalent wavevectors together. The modes nearest Γ also stand for the longer waves that the mesh misses, so their shares, and those of the lowest frequencies, depend on the mesh.", "Tunnelling between branches is in the conductivity, and is left out of the shares of the heat and of the medians.", "The heat capacity and the diffusivity too are the vibrations' alone.", "Wavevectors q are in the reciprocal axes of the conventional cell. After ≡ comes the shortest equivalent one.", "The values leave out spin–orbit coupling.", "The remaining notes are on the crystal's structure and ground state.", "Without a U, the gap in r²SCAN+rVV10 of a compound with moments on an open d shell can be several times too narrow.", "With spin–orbit coupling a gap in r²SCAN+rVV10 is usually too narrow, so it needn't be nearer the real one than the gap without.", "r²SCAN+rVV10 can choose the wrong magnetic order, or give one to a crystal that really has none."], "caution": "Some of these results are doubtful; see the notes after them.", "structure": {"cell": {"a": 7.918, "b": 15.237, "c": 7.089}, "sites": [["Cs", "8j", 0.1684, 0.3541, 0], ["Mn", "4a", 0, 0, 0.25], ["Te", "8j", 0.1826, 0.1002, 0]], "relaxed_in": "r²SCAN+rVV10", "starting_structure": "a measured one from the Crystallography Open Database"}, "values": {"conductivity_W_per_m_K": 0.71, "conductivity_by_axis_W_per_m_K": {"a": 0.54, "b": 0.45, "c": 1.1}, "isotopically_pure_conductivity_W_per_m_K": 0.71, "conductivity_in_100_nm_grains_W_per_m_K": 0.59, "conductivity_by_axis_within_one_100_nm_grain_W_per_m_K": {"a": 0.43, "b": 0.41, "c": 0.94}, "frequency_below_which_heat_is_carried_in_100_nm_grains_cm-1": {"50%": 25, "90%": 65}, "percent_of_heat_by_the_lowest_three_branches_in_100_nm_grains": 68, "lattice_thermal_diffusivity_mm2_per_s": 0.75, "isochoric_heat_capacity_MJ_per_m3_K": 0.95, "heat_carriers": {"median_free_path_nm": 13, "median_speed_km_per_s": 1.3, "median_lifetime_ps": 7.2, "percent_of_heat_capacity_that_carries_half_the_heat": 2.0}, "heat_carriers_along_the_best_direction": {"median_speed_km_per_s": 1.2, "median_lifetime_ps": 7.2, "percent_of_heat_capacity_that_carries_half_the_heat": 1.2}, "heat_carriers_along_the_worst_direction": {"median_speed_km_per_s": 0.88, "median_lifetime_ps": 4.7, "percent_of_heat_capacity_that_carries_half_the_heat": 1.5}, "frequency_below_which_heat_is_carried_cm-1": {"50%": 22, "90%": 61}, "percent_of_heat_by_frequency_cm-1": {"0 to 10": 11, "10 to 20": 36, "20 to 30": 21, "30 to 40": 10, "40 to 50": 6, "50 to 60": 6, "60 to 70": 4, "70 to 80": 3, "over 80": 4}, "percent_of_heat_by_branch": {"1": 25, "2": 27, "3": 21, "4": 4, "5": 2, "6": 1, "7 to 30": 19}, "modes_that_carry_the_most_heat": [{"branch": 3, "at": "q = (0, 0, 1/11)", "equivalent_wavevectors": 2, "frequency_cm-1": 13, "speed_km_per_s": 3.0, "lifetime_ps": 39, "percent_of_heat": 1.9}, {"branch": 3, "at": "q = (0, 1/5, 1/11)", "equivalent_wavevectors": 4, "frequency_cm-1": 14, "speed_km_per_s": 2.4, "lifetime_ps": 30, "percent_of_heat": 1.7}, {"branch": 3, "at": "q = (1/9, 1/5, 1/11)", "equivalent_wavevectors": 8, "frequency_cm-1": 17, "speed_km_per_s": 2.2, "lifetime_ps": 19, "percent_of_heat": 1.7}, {"branch": 3, "at": "q = (1/9, 0, 1/11)", "equivalent_wavevectors": 4, "frequency_cm-1": 16, "speed_km_per_s": 2.5, "lifetime_ps": 24, "percent_of_heat": 1.6}, {"branch": 2, "at": "q = (0, 2/5, 1/11)", "equivalent_wavevectors": 4, "frequency_cm-1": 13, "speed_km_per_s": 2.8, "lifetime_ps": 21, "percent_of_heat": 1.3}, {"branch": 2, "at": "q = (1/9, 0, 0)", "equivalent_wavevectors": 2, "frequency_cm-1": 6, "speed_km_per_s": 1.2, "lifetime_ps": 140, "percent_of_heat": 1.2}, {"branch": 1, "at": "q = (1/9, 1/5, 0)", "equivalent_wavevectors": 4, "frequency_cm-1": 6, "speed_km_per_s": 1.1, "lifetime_ps": 82, "percent_of_heat": 1.1}, {"branch": 2, "at": "q = (1/9, 2/5, 1/11)", "equivalent_wavevectors": 8, "frequency_cm-1": 15, "speed_km_per_s": 2.2, "lifetime_ps": 15, "percent_of_heat": 1.1}], "heat_capacity_weighted_anharmonic_linewidth_percent_of_frequency": 3.1, "cubic_forces_at_classical_thermal_displacements_percent_of_harmonic": 27, "four_phonon_percent_of_heat_carrying_phonons_scattering": 12, "tunnelling_percent_of_conductivity": 11}, "ground_state": {"method": "r²SCAN+rVV10", "program": "dft", "energy_above_hull_meV_per_atom": 0, "magnetic_order": "antiferromagnetic"}, "notes_on_the_results": {"notes": ["The conductivity would be 14% higher without four-phonon scattering, and 3% lower in the relaxation-time approximation.", "Our own correction for the longest sound waves, which phono3py's mesh samples poorly, gives 7% of the conductivity.", "The grains' walls are taken to scatter every phonon. The conductivity in grains includes 0.08 W/(m K) of tunnelling, which was calculated again with the walls' scattering added to the modes' widths. The values by axis within one grain include tunnelling.", "Tunnelling isn't calculated again for the mean values without four-phonon scattering and with one isotope of each element, but is held at 0.08 W/(m K).", "By the fitted force constants, the lowest optical mode at Γ is 39 cm⁻¹, moving the atoms mostly along a, with 58% of its kinetic energy on Te and 41% on Cs; and the lowest mode of the waves that double the cell, at the zone-boundary point q = (0, 0, 1) ≡ (0, 1, 0), is 4 cm⁻¹, moving the atoms mostly along c, with 46% of its kinetic energy on Te, 44% on Cs and 10% on Mn. Under 40 cm⁻¹ the fit can be off by tens of cm⁻¹, and can hide a weak instability. A mode can be low because its atoms are heavy, so these shares needn't show which atom is held most loosely.", "In its harmonic spectrum, by frozen waves, a mode at Γ or on the zone's boundary is too soft, beside the calculation's noise, to be sure of its frequency or that it's real."]}, "run_times": {"this_property": ["Drawing of randomly displaced supercells: 2 s on 4 vCPUs (AMD EPYC).", "r²SCAN+rVV10 single point, 132 runs (spin-polarised): from 9 s (30 atoms, 4 k-points) to 92 s (50 atoms, 12 k-points) on 16 vCPUs (AMD EPYC), summing to 59 min.", "PBEsol+U single point (10 atoms, 32 k-points, spin-polarised): 20 s on 4 vCPUs (AMD EPYC).", "PBEsol+U relaxation (10 atoms, 32 k-points, spin-polarised, 5 steps): 36 s on 4 vCPUs (AMD EPYC).", "PBEsol+U relaxation (10 atoms, 96 k-points, spin-polarised, 2 steps): 12 s on 16 vCPUs (AMD EPYC).", "PBEsol+U single point with band energies (10 atoms, 96 k-points, bands at 30 k-points, spin-polarised): 22 s on 16 vCPUs (AMD EPYC).", "PBEsol+U single point with band energies (10 atoms, 96 k-points, bands at 8 k-points, spin-polarised): 35 s on 4 vCPUs (AMD EPYC).", "PBEsol+U DFPT permittivity and Born charges with their ground state (10 atoms, 32 k-points, further k-points of its own for the field's response, spin-polarised): 51 s on 16 vCPUs (AMD EPYC).", "phono3py and FourPhonon, phonon Boltzmann transport with three-phonon scattering and randomly sampled four-phonon processes, after a fit of force constants to given forces (10 atoms, 990 three-phonon q-points): 4.2 min on 16 vCPUs (Intel Xeon).", "Together these used 17 vCPU-hours."]}}